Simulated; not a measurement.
{"formula": "CrHfTe4", "space_group": "P2/m", "property": "magnetic moments under pressure", "method": {"name": "r²SCAN+rVV10, from cells of slightly less and more volume with the shape and atoms relaxed, at 0 K", "program": "dft", "known_error": "In our tests of r²SCAN on three strongly magnetic metals, the net moment's fall with pressure was within 12% of the measured one in two of them, but three times too small in YFe₂, and in 29 crystals whose d ln m/d ln V was 1 or more, another meta-GGA found no magnetic order in half, and typically differed by a factor of two in the rest."}, "notes": ["Its molecules, chains or layers are only weakly bound to one another, so the modulus, and any slope per GPa, is rough.", "The values leave out spin–orbit coupling.", "The remaining notes are on the crystal's structure and ground state.", "r²SCAN+rVV10 can give a metal moments that are too large, or that the real one lacks, and can choose the wrong order."], "caution": "The crystal's structure or ground state is in some doubt; see the notes after the results.", "structure": {"cell": {"a": 6.657, "b": 3.909, "c": 6.564, "beta": 90.5}, "sites": [["Cr", "1a", 0, 0, 0], ["Hf", "1e", 0.5, 0.5, 0], ["Te", "2m", 0.3222, 0, 0.7358], ["Te", "2n", 0.1532, 0.5, 0.2487]], "relaxed_in": "r²SCAN+rVV10", "starting_structure": "a calculated one, made by putting other elements into a structure from the Materials Project or the Crystallography Open Database and relaxing it with the learned potential PET-OMat"}, "values": {"log_moment_slope_with_log_volume": 0.3, "hydrostatic_bulk_modulus_GPa": 30.9}, "ground_state": {"method": "r²SCAN+rVV10", "program": "dft", "energy_above_hull_meV_per_atom": 31, "magnetic_order": "ferromagnetic", "kind_of_order_is_decided_in_this_method": false}, "notes_on_the_results": {"notes": ["With 2% less and more volume (steps of 0.02 in ln V), and the shape and atoms relaxed, in the same magnetic order, the pressure changes by +0.67 and −0.57 GPa, which is a bulk modulus of 30.9 GPa. Each 1% of volume changes a by 0.22%, b by 0.18% and c by 0.60%, and the angles too.", "The integral of the spin density's size, which is 0.67 μB per atom, changes by −0.64% when squeezed and by +0.57% when stretched, so d ln m/d ln V is 0.30. The net moment changes by −0.011 and +0.012 μB per formula unit.", "The remaining notes are on the crystal's structure and ground state.", "The magnetic order is undecided, since the lowest states are too close to rank with confidence."]}, "run_times": {"this_property": ["r²SCAN+rVV10 relaxation in a fixed cell, 9 runs (6 atoms, 512 k-points, spin-polarised): from 23 s (1 step) to 62 s (3 steps) on 16 vCPUs, summing to 6.2 min."]}}